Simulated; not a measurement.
{"formula": "Al2CrS4", "space_group": "Fd-3m", "property": "band gap", "method": {"name": "HSE06, without phonons or spin–orbit coupling", "program": "The DFT code, with its own PAW data", "known_error": "In our tests on 44 magnetic insulators of 3d metals, HSE06 missed the measured gap, mostly an edge of absorption, by 0.7 eV on average, and was usually too wide."}, "notes": ["HSE06 can open a false gap in a magnetic chalcogenide, pnictide or intermetallic compound of V, Cr, Fe, Co or Ni that is really a metal, or make a real gap far too wide: in one of our tests three times the measured one.", "The remaining notes are on the crystal's structure and ground state.", "Without a U, r²SCAN can turn an insulating sulfide or selenide with moments into a metal, as r²SCAN did GaV₄S₈ in our tests, though most such metals had no gap in HSE06 either.", "r²SCAN can give a metal moments that are too large, or that the real one lacks, and can choose the wrong order."], "caution": "The crystal's structure or ground state is in some doubt; see the notes after the results.", "structure": {"origin_choice": 2, "cell": {"a": 10.086}, "sites": [["Al", "16c", 0, 0, 0], ["Cr", "8b", 0.375, 0.375, 0.375], ["S", "32e", 0.2398, 0.2398, 0.2398]], "relaxed_in": "r²SCAN", "starting_structure": "a guess, made by putting other elements into another crystal's structure, and relaxing or resizing it with learned potentials"}, "values": {"band_gap_eV": 0.98, "gap_type": null, "least_direct_gap_eV": null}, "ground_state": {"method": "r²SCAN", "program": "dft", "energy_above_hull_meV_per_atom": 76, "band_gap_eV": 0.0, "magnetic_order": "ferromagnetic"}, "notes_on_the_results": {"notes": ["By itself the majority spin has a gap of 0.98 eV, and the minority spin one of 3.41.", "The band edges were sought over the whole zone, but the least direct gap wasn't.", "HSE06's state is the lowest that the DFT code found in a search among other orbitals, spin states and valences, in the ground state's cell and magnetic order.", "It lies 49 meV per atom below the state that HSE06 reaches without a search, which has no gap.", "Its electrons have less symmetry than the structure, which wasn't relaxed in that state.", "A distortion would probably widen the gap.", "The search can miss a lower state, and doesn't try orders of the charges or orbitals that need a larger cell.", "The gap is from a k-mesh of 64 points, and changes by under 1% on one of 216.", "The structure was relaxed as a metal's, since r²SCAN leaves it no gap.", "The remaining notes are on the crystal's structure and ground state.", "Another structure of this formula, one from the Materials Project in space group Imma, lies 43 meV per atom below the crystal.", "The Cr ions lie on a symmetry axis and, by a rough count from the net moment, may have their d level partly filled. Uniform strains that split it led to no clearly lower state, but no run started from a Jahn–Teller distortion that alternates from ion to ion. So r²SCAN could have missed a gap that needs such a distortion, or an order of the orbitals or charges."]}, "run_times": {"this_property": ["HSE06 single point (14 atoms, 4×4×4 k-mesh, spin-polarised): 40 s on 16 vCPUs (Intel Xeon).", "HSE06 search for a lower state of the electrons (14 atoms, 4×4×4 k-mesh, spin-polarised): 19 min on 16 vCPUs (Intel Xeon).", "HSE06 single point with a search for the band edges (14 atoms, 4×4×4 k-mesh, spin-polarised): 54 s on 16 vCPUs (Intel Xeon).", "HSE06 single point with a search for the band edges, on a denser k-mesh (14 atoms, 6×6×6 k-mesh, spin-polarised): 2.7 min on 16 vCPUs (Intel Xeon).", "Together these used 6.1 vCPU-hours."]}}